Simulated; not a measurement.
{"formula": "CaAgAlF6", "space_group": "P-31c", "property": "effective masses", "method": {"name": "r²SCAN without spin–orbit coupling or phonons, as the bare bands' conductivity masses, averaged over each edge's carriers at 300 K", "program": "The DFT code and BoltzTraP2 26.3.1", "known_error": "We have no test on bands as narrow as its holes', whose masses depend strongly on the functional, and whose real carriers often hop as small polarons, while in our tests the electrons' masses of 12 semiconductors were 8% off HSE06's."}, "notes": ["A carrier's mass is the harmonic mean over directions.", "The distance to the next band is the least at one k-point, among the states within 0.1 eV of the edge.", "The remaining notes are on the crystal's structure and ground state.", "r²SCAN puts Cu's and Ag's filled d levels too high, so such a compound's gap is typically 1 to 2 eV too narrow, and can close."], "caution": "Some of these results are doubtful; see the notes after them.", "values": {"electron_mass_mₑ": 0.63, "electron_masses_by_direction_mₑ": {"in the ab plane": 0.63, "along c": 0.62}, "electron_density_of_states_mass_mₑ": 0.62, "effective_density_of_conduction_states_at_300_K_per_cm3": 1.2e+19, "conduction_bottom_at": "Γ", "distance_to_the_next_conduction_band_eV": 1.35, "hole_mass_mₑ": 8.0, "hole_masses_by_direction_mₑ": {"in the ab plane": 8.9, "along c": 6.5}, "hole_density_of_states_mass_mₑ": 27, "effective_density_of_valence_states_at_300_K_per_cm3": 3.5e+21, "valence_top_at": "M", "distance_to_the_next_valence_band_eV": 0.0}, "structure": {"cell": {"a": 5.589, "c": 9.226}, "sites": [["Ag", "2b", 0, 0, 0], ["Ca", "2c", "1/3", "2/3", 0.25], ["Al", "2d", "2/3", "1/3", 0.25], ["F", "12i", 0.0593, 0.4028, 0.6401]], "relaxed_in": "r²SCAN", "starting_structure": "a calculated one from the Alexandria database"}, "ground_state": {"method": "r²SCAN", "program": "dft", "energy_above_hull_meV_per_atom": 61, "magnetic_order": "none"}, "notes_on_the_results": {"notes": ["The valence band comes within 0.02 eV of its top at Γ too.", "A check of the slopes at some points suggests that the interpolation makes the holes about 9% too heavy."]}, "run_times": {"this_property": ["r²SCAN single point with band energies (18 atoms, 48 k-points, bands at 40 k-points): 16 s on 4 vCPUs (AMD EPYC).", "r²SCAN single point with band energies, 4 runs (18 atoms, 48 k-points): from 10 s (bands at 236 k-points) to 22 s (bands at 320 k-points) on 16 vCPUs (AMD EPYC), summing to 55 s.", "BoltzTraP2, band interpolation and Boltzmann transport (18 atoms, 5 bands, 325 irreducible k-points): 8 s on 4 vCPUs (AMD EPYC).", "Together these used 16 vCPU-minutes."]}}